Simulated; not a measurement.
{"material": "amorphous SiO₂/largely crystalline HfO₂ with an oxide layer of 75% Pa and 25% V", "family": "dipole layers between amorphous silica and largely crystalline hafnia", "design": {"dopant": "V", "codopant": "Pa", "share": 75}, "added_cations_1e14_per_cm2": {"Pa": 5.44, "V": 1.81}, "method": "Learned potentials made this structure. NEP89 quenched the two films, and PET-MAD relaxed them, and then, with every mass set to 25 u, melted the middle of the stack at 5000 K, held it at 3200 K for 4.5 ps, cooled it to 1400 K in 9 ps and then to 100 K, and relaxed it. r²SCAN at 500 eV (PAW, Γ point, dipole correction) then relaxed it for up to 12 steps, towards 0.12 eV/Å. Atoms tagged 0 stayed where the potentials put them, and those tagged 2 moved as one body. The undoped stacks' and crystalline oxides' values were calculated beforehand in the DFT code, with the same PAW files. A threshold shift is the vacuum step of a blank, which is the same stack with a layer of HfO₂, less this stack's.", "check_against_measurements": "This method missed its check: for six elements, differences between mean shifts were 0.32 V off, where 0.25 was allowed and predicting no change gives 0.44. That supports a large change's direction, and not its size. The other quantities are unchecked. No measured shift was compared for Pa. No measured shift was compared for V.", "limits": "There is no silicon channel, gate metal or fixed charge, and the layer was put at the interface by hand. The potentials have no explicit long-range electrostatics. PET-MAD's energies favour large dipoles more than r²SCAN's do, so it probably exaggerates differences between layers. The slab's free faces can set its gap. The melt's height is fixed by an assumed volume for each oxide, which the added thickness mostly repeats.", "note": "This is one small glass. Its step scatters from glass to glass by 0.6 to 1.2 V, depending on the layer, so only the mean of many is a prediction. A state's shares are as the DFT code divides it among the atoms, and another division would give other shares.", "zero_of_the_shifts": "The blank only adds HfO₂ to HfO₂, which should shift nothing, yet its vacuum step lies 0.26 ± 0.05 V from that of the stack with no layer, for an unknown cause. So the zero of these shifts is unsure by about that much, and those from the blank were mostly more negative than the measured ones.", "threshold_shift_of_all_cells_V": {"mean": -0.267, "standard_error": 0.06, "cells": 127, "mean_from_the_stack_with_no_layer": -0.001}, "r2SCAN": {"vacuum_step_hafnia_less_silica_eV": -1.634, "slab_gap_eV": 2.826, "highest_filled_state_shares": {"O": 0.95, "Si": 0.0, "Hf": 0.04, "Pa": 0.01, "V": 0.0}, "lowest_empty_state_shares": {"O": 0.14, "Si": 0.0, "Hf": 0.0, "Pa": 0.69, "V": 0.16}, "threshold_shift_V": -0.026, "largest_force_left_eV_per_angstrom": 0.081, "dopants": {"Pa": {"effective_coordination_number": 5.77, "oxygen_bond_angstrom": 2.207, "share_of_its_oxygens_on_Si": 0.27, "share_of_its_oxygens_on_Hf": 0.67}, "V": {"effective_coordination_number": 3.85, "oxygen_bond_angstrom": 1.71, "share_of_its_oxygens_on_Si": 0.25, "share_of_its_oxygens_on_Hf": 0.25}}, "Si_O_Si_bridges": 40, "oxygens_on_one_Si": 16, "O_O_bonds": 0}, "structure_from_the_learned_potentials": {"cell_angstrom": [10.5, 10.5, 30.0], "elements": "O O O O O O Si O O O O Si O Si O O O O O O Si Si O O O Si O O Si Si O O Si O O O Si Si O O O Si O Si O Si O O O O O Si Si Si O O Si Si O Si O Si O Si O O O Si O O O Si O Hf Hf O O Hf O Hf Hf O O Hf O O Hf O O O O O Hf Hf Hf O O O O O O Hf O Hf O O O Hf O Hf O Hf Hf Hf O O Hf O O O O O O Hf O O O O O O O O Hf O O O Hf Hf O O Hf Hf O O O O O Pa O Pa O O Pa O O O O O Pa V O V O O Pa O O O O O O Pa", "tags": "0111001010010010101010111001010000101100101101000110011100100100110111011222112211222222211111112221222212221112211111212111122211211221212221111111111111111111111111111111", "positions_angstrom": [[5.513, 0.102, 5.682], [9.439, 0.746, 9.93], [1.77, 5.966, 13.392], [6.57, 7.032, 10.307], [1.048, 9.253, 6.446], [4.401, 6.578, 8.571], [4.343, 3.439, 9.821], [0.268, 1.223, 5.641], [9.424, 0.518, 15.518], [9.171, 1.807, 7.628], [7.974, 6.078, 5.513], [1.772, 4.395, 12.896], [6.774, 4.021, 6.492], [9.333, 6.546, 8.255], [4.73, 2.093, 17.58], [2.059, 8.61, 8.76], [8.461, 8.901, 10.51], [5.366, 3.629, 8.573], [9.21, 6.537, 9.854], [2.837, 3.448, 9.133], [5.278, 7.588, 9.492], [8.251, 4.642, 6.292], [4.528, 4.703, 10.885], [9.543, 6.392, 14.684], [3.285, 3.668, 12.926], [6.03, 10.327, 8.697], [4.247, 4.987, 6.529], [6.675, 0.255, 10.115], [10.263, 1.562, 8.78], [2.616, 8.578, 10.287], [8.074, 7.434, 7.7], [4.642, 2.486, 6.274], [9.298, 1.867, 6.007], [9.106, 3.44, 5.57], [3.58, 7.572, 18.706], [2.879, 0.58, 6.182], [0.137, 9.345, 17.415], [1.654, 7.499, 12.76], [4.71, 0.629, 8.156], [7.489, 8.835, 5.586], [7.074, 7.574, 18.011], [4.408, 0.924, 6.566], [0.159, 8.08, 13.053], [2.022, 7.742, 19.078], [7.22, 0.104, 7.643], [4.72, 4.445, 12.484], [5.75, 8.758, 8.459], [9.016, 5.047, 7.681], [2.831, 7.26, 6.625], [1.995, 7.324, 20.639], [2.458, 10.025, 10.95], [1.318, 0.357, 6.562], [1.547, 7.996, 7.352], [1.547, 3.304, 10.182], [1.349, 4.481, 11.314], [0.226, 3.025, 9.314], [7.268, 7.373, 6.267], [4.265, 6.544, 6.949], [1.676, 2.03, 11.185], [5.257, 3.793, 6.96], [1.049, 0.831, 8.099], [8.116, 7.349, 10.744], [5.643, 7.14, 6.306], [7.098, 10.354, 6.031], [1.134, 10.154, 16.412], [4.205, 8.25, 10.49], [0.276, 7.023, 7.635], [8.208, 10.493, 10.689], [4.866, 5.603, 13.584], [1.59, 0.585, 13.863], [8.124, 0.929, 5.369], [9.23, 7.504, 13.533], [3.567, 2.58, 19.945], [0.395, 1.96, 24.2], [0.396, 7.215, 24.198], [5.648, 3.113, 24.622], [7.417, 4.931, 18.988], [3.99, 6.116, 20.488], [9.149, 8.364, 24.623], [9.146, 9.8, 23.094], [2.092, 3.624, 19.121], [4.05, 10.206, 18.88], [2.14, 8.362, 24.624], [7.395, 7.216, 24.203], [7.395, 0.71, 22.614], [3.895, 0.71, 22.612], [2.146, 4.549, 23.101], [5.646, 8.364, 24.631], [9.146, 5.922, 24.572], [5.678, 7.323, 20.234], [5.573, 4.85, 20.944], [1.122, 1.857, 19.33], [2.626, 9.57, 15.088], [4.041, 0.795, 20.543], [7.433, 0.637, 20.475], [2.169, 4.769, 20.919], [7.399, 3.437, 22.807], [3.896, 5.962, 22.616], [0.399, 5.953, 22.619], [1.65, 4.025, 16.999], [0.397, 3.427, 22.809], [3.895, 7.213, 24.203], [5.643, 0.672, 24.568], [2.144, 9.798, 23.093], [0.219, 4.369, 19.303], [0.396, 8.677, 22.8], [2.148, 5.92, 24.573], [5.647, 4.553, 23.097], [7.349, 2.772, 17.526], [9.002, 3.692, 18.589], [9.864, 2.487, 17.067], [5.645, 9.801, 23.099], [9.149, 4.551, 23.1], [7.474, 6.231, 20.523], [3.44, 5.935, 15.871], [1.164, 9.089, 18.756], [8.033, 0.139, 14.214], [5.691, 10.012, 20.958], [2.144, 3.109, 24.63], [1.671, 7.784, 15.788], [3.896, 3.436, 22.812], [9.777, 10.43, 18.257], [9.731, 8.125, 16.916], [0.221, 5.963, 20.53], [8.088, 2.316, 14.151], [9.144, 0.67, 24.567], [3.896, 8.684, 22.814], [0.395, 0.703, 22.615], [8.718, 1.924, 19.555], [7.227, 4.964, 14.828], [7.394, 5.963, 22.619], [8.166, 0.332, 12.253], [8.286, 1.019, 17.282], [9.146, 3.112, 24.626], [5.644, 5.922, 24.571], [9.403, 5.262, 17.086], [7.396, 1.966, 24.196], [4.826, 1.081, 15.889], [7.395, 8.684, 22.812], [2.144, 0.668, 24.565], [3.895, 1.962, 24.197], [0.426, 0.281, 20.164], [2.214, 10.274, 20.963], [7.03, 10.393, 18.572], [2.744, 8.457, 13.441], [9.032, 4.79, 21.054], [8.374, 6.914, 12.281], [3.159, 1.042, 12.238], [5.542, 2.818, 15.035], [0.824, 1.902, 15.55], [5.701, 5.057, 16.825], [3.79, 4.913, 18.87], [8.067, 6.671, 16.359], [5.891, 7.312, 15.593], [9.153, 10.109, 20.992], [1.822, 7.454, 11.15], [5.958, 2.015, 20.269], [8.305, 8.625, 14.27], [5.564, 3.545, 18.73], [6.847, 3.442, 14.175], [0.938, 3.627, 14.054], [5.069, 5.838, 15.441], [4.421, 2.106, 10.765], [1.173, 6.538, 18.388], [5.418, 8.838, 18.429], [6.09, 3.552, 12.575], [4.235, 9.634, 16.301], [4.271, 0.374, 13.932], [2.794, 1.584, 15.884], [9.184, 7.178, 20.185], [6.815, 0.373, 15.83], [1.208, 5.898, 16.206]]}, "structure_after_r2SCAN": {"cell_angstrom": [10.5, 10.5, 30.0], "elements": "O O O O O O Si O O O O Si O Si O O O O O O Si Si O O O Si O O Si Si O O Si O O O Si Si O O O Si O Si O Si O O O O O Si Si Si O O Si Si O Si O Si O Si O O O Si O O O Si O Hf Hf O O Hf O Hf Hf O O Hf O O Hf O O O O O Hf Hf Hf O O O O O O Hf O Hf O O O Hf O Hf O Hf Hf Hf O O Hf O O O O O O Hf O O O O O O O O Hf O O O Hf Hf O O Hf Hf O O O O O Pa O Pa O O Pa O O O O O Pa V O V O O Pa O O O O O O Pa", "tags": "0111001010010010101010111001010000101100101101000110011100100100110111011222112211222222211111112221222212221112211111212111122211211221212221111111111111111111111111111111", "positions_angstrom": [[5.513, 0.102, 5.682], [9.46, 0.728, 9.911], [1.829, 6.092, 13.373], [6.585, 7.007, 10.307], [1.048, 9.253, 6.446], [4.401, 6.578, 8.571], [4.338, 3.493, 9.803], [0.268, 1.223, 5.641], [9.54, 0.737, 15.32], [9.171, 1.807, 7.628], [7.974, 6.078, 5.513], [1.822, 4.515, 12.846], [6.774, 4.021, 6.492], [9.333, 6.546, 8.255], [4.767, 2.55, 17.314], [2.059, 8.61, 8.76], [8.454, 8.893, 10.425], [5.366, 3.629, 8.573], [9.218, 6.516, 9.855], [2.837, 3.448, 9.133], [5.298, 7.577, 9.487], [8.251, 4.642, 6.292], [4.476, 4.819, 10.794], [9.682, 6.491, 14.664], [3.34, 3.8, 12.892], [6.03, 10.327, 8.697], [4.247, 4.987, 6.529], [6.675, 0.267, 10.106], [10.263, 1.562, 8.78], [2.659, 8.607, 10.256], [8.074, 7.434, 7.7], [4.642, 2.486, 6.274], [9.298, 1.867, 6.007], [9.106, 3.44, 5.57], [3.694, 7.856, 18.577], [2.879, 0.58, 6.182], [0.173, 9.381, 17.251], [1.708, 7.634, 12.735], [4.71, 0.629, 8.156], [7.489, 8.835, 5.586], [7.235, 7.809, 17.894], [4.408, 0.924, 6.566], [0.21, 8.197, 13.021], [2.129, 7.957, 18.92], [7.22, 0.104, 7.643], [4.753, 4.56, 12.372], [5.75, 8.758, 8.459], [9.016, 5.047, 7.681], [2.831, 7.26, 6.625], [2.111, 7.525, 20.478], [2.537, 10.081, 10.868], [1.318, 0.357, 6.562], [1.547, 7.996, 7.352], [1.545, 3.342, 10.173], [1.374, 4.56, 11.274], [0.224, 3.027, 9.323], [7.268, 7.373, 6.267], [4.265, 6.544, 6.949], [1.69, 2.101, 11.208], [5.257, 3.793, 6.96], [1.049, 0.831, 8.099], [8.132, 7.349, 10.732], [5.643, 7.14, 6.306], [7.098, 10.354, 6.031], [1.123, 10.214, 16.226], [4.235, 8.245, 10.489], [0.276, 7.023, 7.635], [8.217, 10.476, 10.624], [4.938, 5.738, 13.454], [1.686, 0.782, 13.806], [8.124, 0.929, 5.369], [9.296, 7.592, 13.526], [3.761, 2.84, 19.758], [0.509, 2.139, 23.922], [0.509, 7.394, 23.92], [5.762, 3.292, 24.344], [7.581, 5.252, 18.646], [4.073, 6.337, 20.246], [9.263, 8.544, 24.345], [9.26, 9.979, 22.816], [2.268, 3.776, 18.798], [4.24, 10.546, 18.553], [2.254, 8.542, 24.346], [7.509, 7.396, 23.925], [7.508, 0.89, 22.336], [4.008, 0.89, 22.334], [2.259, 4.728, 22.824], [5.76, 8.543, 24.353], [9.26, 6.102, 24.294], [5.788, 7.53, 20.04], [5.716, 5.044, 20.646], [1.393, 1.964, 18.924], [2.748, 9.736, 15.067], [4.109, 0.999, 20.278], [7.579, 0.833, 20.256], [2.321, 4.961, 20.659], [7.512, 3.616, 22.529], [4.009, 6.141, 22.338], [0.512, 6.133, 22.341], [1.747, 4.14, 16.723], [0.511, 3.607, 22.531], [4.008, 7.392, 23.925], [5.756, 0.852, 24.29], [2.258, 9.977, 22.815], [0.433, 4.478, 19.101], [0.509, 8.857, 22.522], [2.262, 6.1, 24.295], [5.761, 4.732, 22.819], [7.498, 2.89, 17.621], [9.138, 3.856, 18.594], [9.963, 2.624, 16.974], [5.759, 9.98, 22.821], [9.263, 4.73, 22.822], [7.606, 6.496, 20.242], [3.573, 6.042, 15.79], [1.217, 9.253, 18.592], [8.114, 0.21, 14.111], [5.779, 10.189, 20.658], [2.257, 3.289, 24.352], [1.891, 7.895, 15.754], [4.01, 3.615, 22.534], [9.81, 10.522, 18.025], [9.88, 8.072, 16.81], [0.396, 6.126, 20.269], [8.138, 2.398, 13.914], [9.258, 0.849, 24.289], [4.01, 8.864, 22.536], [0.508, 0.883, 22.337], [9.111, 2.04, 19.568], [7.464, 5.052, 14.624], [7.508, 6.142, 22.341], [8.204, 0.322, 12.178], [8.41, 1.201, 17.076], [9.26, 3.291, 24.349], [5.757, 6.101, 24.293], [9.572, 5.322, 16.969], [7.51, 2.146, 23.918], [4.916, 1.276, 15.792], [7.508, 8.864, 22.534], [2.258, 0.847, 24.287], [4.008, 2.142, 23.92], [0.467, 0.544, 19.895], [2.303, 10.506, 20.688], [7.168, 10.612, 18.373], [2.784, 8.646, 13.371], [9.117, 4.91, 20.692], [8.426, 6.992, 12.285], [3.179, 1.082, 12.176], [5.656, 2.965, 14.846], [0.94, 2.06, 15.51], [5.96, 5.19, 16.602], [3.94, 5.147, 18.619], [7.991, 6.533, 16.371], [6.063, 7.395, 15.454], [9.245, 10.208, 20.735], [1.853, 7.512, 11.137], [6.128, 2.225, 20.092], [8.395, 8.728, 14.261], [5.67, 3.774, 18.645], [6.96, 3.567, 13.952], [0.98, 3.739, 13.99], [5.134, 5.965, 15.277], [4.447, 2.202, 10.79], [1.343, 6.689, 18.254], [5.573, 9.071, 18.285], [6.157, 3.722, 12.384], [4.444, 9.73, 16.168], [4.338, 0.571, 13.88], [2.872, 1.476, 15.902], [9.353, 7.363, 20.012], [6.916, 0.577, 15.712], [1.144, 6.088, 16.043]]}, "run_times": ["melt and quench of 2 cells with the learned potential PET-MAD, 64 runs (172 atoms): 1,989 to 6,439 s each on 4 vCPUs (AMD EPYC, Intel Xeon).", "r²SCAN relaxation, 128 runs (172 atoms): 423 to 2,079 s each on 16 vCPUs (AMD EPYC, Intel Xeon).", "HSE06 single point, 4 runs (172 atoms): 623 to 1,666 s each on 16 vCPUs (AMD EPYC, Intel Xeon)."]}